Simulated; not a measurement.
{"series": "On MnCl₂(10-14), one Mn atom takes 1 of an anionic ligand in exchange for the surface's halide", "what_changes": "the ligand", "about": "These values are gathered from the members' own records, and the series may have further members that aren't given here. A pair of members is compared in the methods that have both. The methods disagree on it if two put it in opposite orders, each by more than any stated margin, and it's otherwise too close to tell if one is within that margin. Signs are counted likewise. A percentage is null where the mean size is within the margin. Agreement between methods doesn't show that they're right.", "quantities": [{"quantity": "the energy to take up the last ligand from its acid, in eV", "methods_and_checks": ["A model of a step in thermal atomic layer etching. Materials and reagents are varied systematically, so this pair needn't be a known or workable etch. Each value is the energy of its equation's right side less the left, so a large positive one is a very unfavourable step. What isn't in square brackets is a gas. Each gas is the one written molecule, though some would condense or form dimers, as those of Al and Ga do strongly. Plane-wave PAW DFT, with no zero-point terms. Learned potentials proposed the structures, r²SCAN+rVV10 converged them, and any other method is a single point on those. RPBE has no dispersion term, so can put a state that dispersion binds, as it does a large adsorbed molecule, far too high. This sort missed our check against the temperatures at which chlorosilanes and TiCl₄ begin to etch fluoride powders, which tests only an order. Over 17 cases, the energy of an atom's whole removal from one flat face in r²SCAN+rVV10 put 28 of 38 like pairs (74%) in the measured order, where the mark was 75% and chance gives 50%. Those cases rest on seven slabs, and no other ligand or sort of surface was tested. With two or more ligands on the atom, one search alone can miss a far lower form. "], "members": [{"member": "Br", "note": "[surface] + HBr → [Mn with 1 Br] + HCl.", "r²SCAN+rVV10": -0.11, "HSE06-D3(BJ)": -0.17, "rev-vdW-DF2": -0.1, "RPBE": -0.06, "ωB97M-V": -0.12}, {"member": "CF₃COO", "note": "[surface] + CF₃COOH → [Mn with 1 CF₃COO] + HCl.", "r²SCAN+rVV10": 0.07, "HSE06-D3(BJ)": 0.27, "rev-vdW-DF2": 0.18, "RPBE": 0.73, "ωB97M-V": 0.1}, {"member": "CH₃", "note": "[surface] + CH₄ → [Mn with 1 CH₃] + HCl.", "r²SCAN+rVV10": 2.71, "HSE06-D3(BJ)": 2.68, "rev-vdW-DF2": 2.59, "RPBE": 2.57, "ωB97M-V": 2.66}, {"member": "CH₃COO", "note": "[surface] + CH₃COOH → [Mn with 1 CH₃COO] + HCl.", "r²SCAN+rVV10": 0.03, "HSE06-D3(BJ)": 0.15, "rev-vdW-DF2": 0.1, "RPBE": 0.58, "ωB97M-V": 0.04}, {"member": "C₂H₅", "note": "[surface] + C₂H₆ → [Mn with 1 C₂H₅] + HCl.", "r²SCAN+rVV10": 2.74, "HSE06-D3(BJ)": 2.71, "rev-vdW-DF2": 2.58, "RPBE": 2.72, "ωB97M-V": 2.7}, {"member": "H", "note": "[surface] + H₂ → [Mn with 1 H] + HCl.", "r²SCAN+rVV10": 2.04, "HSE06-D3(BJ)": 1.96, "rev-vdW-DF2": 1.9, "RPBE": 1.55, "ωB97M-V": 1.97}, {"member": "HCOO", "note": "[surface] + HCOOH → [Mn with 1 HCOO] + HCl.", "r²SCAN+rVV10": 0.12, "HSE06-D3(BJ)": 0.25, "rev-vdW-DF2": 0.18, "RPBE": 0.45, "ωB97M-V": 0.14}, {"member": "I", "note": "[surface] + HI → [Mn with 1 I] + HCl.", "r²SCAN+rVV10": -0.08, "HSE06-D3(BJ)": -0.21, "rev-vdW-DF2": -0.08, "RPBE": 0.02, "ωB97M-V": -0.1}, {"member": "Me₂amd", "note": "[surface] + H(Me₂amd) → [Mn with 1 Me₂amd] + HCl. Me₂amd is N,N'-dimethylacetamidinate.", "r²SCAN+rVV10": 0.45, "HSE06-D3(BJ)": 0.5, "rev-vdW-DF2": 0.41, "RPBE": 0.95, "ωB97M-V": 0.42}, {"member": "NH₂", "note": "[surface] + NH₃ → [Mn with 1 NH₂] + HCl.", "r²SCAN+rVV10": 0.98, "HSE06-D3(BJ)": 1.0, "rev-vdW-DF2": 0.89, "RPBE": 0.89, "ωB97M-V": 0.97}, {"member": "NMe₂", "note": "[surface] + HNMe₂ → [Mn with 1 NMe₂] + HCl. NMe₂ is dimethylamide.", "r²SCAN+rVV10": 1.0, "HSE06-D3(BJ)": 1.06, "rev-vdW-DF2": 0.88, "RPBE": 1.25, "ωB97M-V": 1.01}, {"member": "OCH₃", "note": "[surface] + CH₃OH → [Mn with 1 OCH₃] + HCl.", "r²SCAN+rVV10": 0.45, "HSE06-D3(BJ)": 0.58, "rev-vdW-DF2": 0.42, "RPBE": 0.61, "ωB97M-V": 0.46}, {"member": "OH", "note": "[surface] + H₂O → [Mn with 1 OH] + HCl. With 1 OH, 1 OH lies under the surface, and no way there was calculated. So that state's energy isn't that of binding on top.", "r²SCAN+rVV10": 0.34, "HSE06-D3(BJ)": 0.46, "rev-vdW-DF2": 0.36, "RPBE": 0.34, "ωB97M-V": 0.35}, {"member": "OiPr", "note": "[surface] + iPrOH → [Mn with 1 OiPr] + HCl. OiPr is isopropoxide.", "r²SCAN+rVV10": 0.48, "HSE06-D3(BJ)": 0.59, "rev-vdW-DF2": 0.49, "RPBE": 1.16, "ωB97M-V": 0.44}, {"member": "SCH₃", "note": "[surface] + CH₃SH → [Mn with 1 SCH₃] + HCl.", "r²SCAN+rVV10": 0.36, "HSE06-D3(BJ)": 0.27, "rev-vdW-DF2": 0.28, "RPBE": 0.57, "ωB97M-V": 0.42}, {"member": "acac", "note": "[surface] + Hacac → [Mn with 1 acac] + HCl. acac is acetylacetonate.", "r²SCAN+rVV10": 0.18, "HSE06-D3(BJ)": 0.25, "rev-vdW-DF2": 0.24, "RPBE": 0.74, "ωB97M-V": 0.09}, {"member": "acnac", "note": "[surface] + Hacnac → [Mn with 1 acnac] + HCl. acnac is 4-iminopent-2-en-2-olate.", "r²SCAN+rVV10": 0.3, "HSE06-D3(BJ)": 0.35, "rev-vdW-DF2": 0.33, "RPBE": 0.84, "ωB97M-V": 0.22}, {"member": "hfac", "note": "[surface] + Hhfac → [Mn with 1 hfac] + HCl. hfac is hexafluoroacetylacetonate.", "r²SCAN+rVV10": 0.27, "HSE06-D3(BJ)": 0.44, "rev-vdW-DF2": 0.38, "RPBE": 0.91, "ωB97M-V": 0.25}], "agreement": {"margin": 0.03, "all methods but RPBE": {"on_each_member's_sign": {"agree": 17, "disagree": 0, "too_close_to_tell": 1}, "on_each_pair's_order": {"agree": 132, "disagree": 4, "too_close_to_tell": 17}}, "all methods": {"on_each_member's_sign": {"agree": 16, "disagree": 0, "too_close_to_tell": 2}, "on_each_pair's_order": {"agree": 118, "disagree": 22, "too_close_to_tell": 13}}, "HSE06-D3(BJ) against r²SCAN+rVV10": {"on_each_member's_sign": {"agree": 17, "disagree": 0, "too_close_to_tell": 1}, "on_each_pair's_order": {"agree": 136, "disagree": 2, "too_close_to_tell": 15}, "mean_difference": 0.045, "mean_absolute_difference_as_percent_of_the_mean_size": 13.0, "mean_absolute_difference_in_changes_between_members_as_percent_of_their_mean_size": 12.5}, "rev-vdW-DF2 against r²SCAN+rVV10": {"on_each_member's_sign": {"agree": 17, "disagree": 0, "too_close_to_tell": 1}, "on_each_pair's_order": {"agree": 139, "disagree": 2, "too_close_to_tell": 12}, "mean_difference": -0.0167, "mean_absolute_difference_as_percent_of_the_mean_size": 9.9, "mean_absolute_difference_in_changes_between_members_as_percent_of_their_mean_size": 11.1}, "ωB97M-V against r²SCAN+rVV10": {"on_each_member's_sign": {"agree": 17, "disagree": 0, "too_close_to_tell": 1}, "on_each_pair's_order": {"agree": 141, "disagree": 1, "too_close_to_tell": 11}, "mean_difference": -0.0172, "mean_absolute_difference_as_percent_of_the_mean_size": 4.8, "mean_absolute_difference_in_changes_between_members_as_percent_of_their_mean_size": 5.1}, "RPBE against r²SCAN+rVV10": {"on_each_member's_sign": {"agree": 16, "disagree": 0, "too_close_to_tell": 2}, "on_each_pair's_order": {"agree": 123, "disagree": 18, "too_close_to_tell": 12}, "mean_difference": 0.249, "mean_absolute_difference_as_percent_of_the_mean_size": 47.0, "mean_absolute_difference_in_changes_between_members_as_percent_of_their_mean_size": 42.6}}}, {"quantity": "the energy for the atom to leave with its ligands, in eV", "methods_and_checks": ["A model of a step in thermal atomic layer etching. Materials and reagents are varied systematically, so this pair needn't be a known or workable etch. Each value is the energy of its equation's right side less the left, so a large positive one is a very unfavourable step. What isn't in square brackets is a gas. Each gas is the one written molecule, though some would condense or form dimers, as those of Al and Ga do strongly. Plane-wave PAW DFT, with no zero-point terms. Learned potentials proposed the structures, r²SCAN+rVV10 converged them, and any other method is a single point on those. RPBE has no dispersion term, so can put a state that dispersion binds, as it does a large adsorbed molecule, far too high. This sort missed our check against the temperatures at which chlorosilanes and TiCl₄ begin to etch fluoride powders, which tests only an order. Over 17 cases, the energy of an atom's whole removal from one flat face in r²SCAN+rVV10 put 28 of 38 like pairs (74%) in the measured order, where the mark was 75% and chance gives 50%. Those cases rest on seven slabs, and no other ligand or sort of surface was tested. With two or more ligands on the atom, one search alone can miss a far lower form. "], "members": [{"member": "Br", "note": "[Mn with 1 Br] → [vacancy] + MnClBr.", "r²SCAN+rVV10": 2.82, "HSE06-D3(BJ)": 3.06, "rev-vdW-DF2": 2.32, "RPBE": 1.02, "ωB97M-V": 3.09}, {"member": "CF₃COO", "note": "[Mn with 1 CF₃COO] → [vacancy] + MnCl(CF₃COO).", "r²SCAN+rVV10": 2.95, "HSE06-D3(BJ)": 2.97, "rev-vdW-DF2": 2.37, "RPBE": 0.66, "ωB97M-V": 3.15}, {"member": "CH₃", "note": "[Mn with 1 CH₃] → [vacancy] + MnCl(CH₃).", "r²SCAN+rVV10": 2.2, "HSE06-D3(BJ)": 2.36, "rev-vdW-DF2": 1.75, "RPBE": 0.5, "ωB97M-V": 2.48}, {"member": "CH₃COO", "note": "[Mn with 1 CH₃COO] → [vacancy] + MnCl(CH₃COO).", "r²SCAN+rVV10": 2.94, "HSE06-D3(BJ)": 3.05, "rev-vdW-DF2": 2.41, "RPBE": 0.79, "ωB97M-V": 3.17}, {"member": "C₂H₅", "note": "[Mn with 1 C₂H₅] → [vacancy] + MnCl(C₂H₅).", "r²SCAN+rVV10": 2.28, "HSE06-D3(BJ)": 2.47, "rev-vdW-DF2": 1.84, "RPBE": 0.47, "ωB97M-V": 2.59}, {"member": "H", "note": "[Mn with 1 H] → [vacancy] + MnHCl.", "r²SCAN+rVV10": 2.52, "HSE06-D3(BJ)": 2.7, "rev-vdW-DF2": 2.14, "RPBE": 1.17, "ωB97M-V": 2.75}, {"member": "HCOO", "note": "[Mn with 1 HCOO] → [vacancy] + MnCl(HCOO).", "r²SCAN+rVV10": 2.9, "HSE06-D3(BJ)": 3.0, "rev-vdW-DF2": 2.38, "RPBE": 0.96, "ωB97M-V": 3.11}, {"member": "I", "note": "[Mn with 1 I] → [vacancy] + MnClI.", "r²SCAN+rVV10": 2.78, "HSE06-D3(BJ)": 3.06, "rev-vdW-DF2": 2.31, "RPBE": 0.93, "ωB97M-V": 3.05}, {"member": "Me₂amd", "note": "[Mn with 1 Me₂amd] → [vacancy] + MnCl(Me₂amd).", "r²SCAN+rVV10": 2.73, "HSE06-D3(BJ)": 2.89, "rev-vdW-DF2": 2.26, "RPBE": 0.62, "ωB97M-V": 3.02}, {"member": "NH₂", "note": "[Mn with 1 NH₂] → [vacancy] + MnCl(NH₂).", "r²SCAN+rVV10": 3.16, "HSE06-D3(BJ)": 3.36, "rev-vdW-DF2": 2.63, "RPBE": 1.44, "ωB97M-V": 3.46}, {"member": "NMe₂", "note": "[Mn with 1 NMe₂] → [vacancy] + MnCl(NMe₂).", "r²SCAN+rVV10": 3.12, "HSE06-D3(BJ)": 3.32, "rev-vdW-DF2": 2.56, "RPBE": 1.06, "ωB97M-V": 3.49}, {"member": "OCH₃", "note": "[Mn with 1 OCH₃] → [vacancy] + MnCl(OCH₃).", "r²SCAN+rVV10": 3.2, "HSE06-D3(BJ)": 3.35, "rev-vdW-DF2": 2.59, "RPBE": 1.25, "ωB97M-V": 3.53}, {"member": "OH", "note": "[Mn with 1 OH] → [vacancy] + MnCl(OH). With 1 OH, 1 OH lies under the surface, and no way there was calculated. So that state's energy isn't that of binding on top.", "r²SCAN+rVV10": 3.35, "HSE06-D3(BJ)": 3.48, "rev-vdW-DF2": 2.72, "RPBE": 1.55, "ωB97M-V": 3.65}, {"member": "OiPr", "note": "[Mn with 1 OiPr] → [vacancy] + MnCl(OiPr).", "r²SCAN+rVV10": 3.13, "HSE06-D3(BJ)": 3.3, "rev-vdW-DF2": 2.5, "RPBE": 0.71, "ωB97M-V": 3.53}, {"member": "SCH₃", "note": "[Mn with 1 SCH₃] → [vacancy] + MnCl(SCH₃).", "r²SCAN+rVV10": 3.17, "HSE06-D3(BJ)": 3.45, "rev-vdW-DF2": 2.68, "RPBE": 1.17, "ωB97M-V": 3.45}, {"member": "acac", "note": "[Mn with 1 acac] → [vacancy] + MnCl(acac).", "r²SCAN+rVV10": 2.48, "HSE06-D3(BJ)": 2.63, "rev-vdW-DF2": 1.97, "RPBE": 0.37, "ωB97M-V": 2.76}, {"member": "acnac", "note": "[Mn with 1 acnac] → [vacancy] + MnCl(acnac).", "r²SCAN+rVV10": 2.46, "HSE06-D3(BJ)": 2.63, "rev-vdW-DF2": 1.97, "RPBE": 0.37, "ωB97M-V": 2.76}, {"member": "hfac", "note": "[Mn with 1 hfac] → [vacancy] + MnCl(hfac).", "r²SCAN+rVV10": 2.36, "HSE06-D3(BJ)": 2.42, "rev-vdW-DF2": 1.82, "RPBE": 0.18, "ωB97M-V": 2.6}], "agreement": {"margin": 0.03, "all methods but RPBE": {"on_each_member's_sign": {"agree": 18, "disagree": 0}, "on_each_pair's_order": {"agree": 127, "disagree": 11, "too_close_to_tell": 15}}, "all methods": {"on_each_member's_sign": {"agree": 18, "disagree": 0}, "on_each_pair's_order": {"agree": 108, "disagree": 33, "too_close_to_tell": 12}}, "HSE06-D3(BJ) against r²SCAN+rVV10": {"on_each_member's_sign": {"agree": 18, "disagree": 0}, "on_each_pair's_order": {"agree": 135, "disagree": 5, "too_close_to_tell": 13}, "mean_difference": 0.164, "mean_absolute_difference_as_percent_of_the_mean_size": 5.8, "mean_absolute_difference_in_changes_between_members_as_percent_of_their_mean_size": 18.4}, "rev-vdW-DF2 against r²SCAN+rVV10": {"on_each_member's_sign": {"agree": 18, "disagree": 0}, "on_each_pair's_order": {"agree": 141, "disagree": 1, "too_close_to_tell": 11}, "mean_difference": -0.518, "mean_absolute_difference_as_percent_of_the_mean_size": 18.5, "mean_absolute_difference_in_changes_between_members_as_percent_of_their_mean_size": 18.7}, "ωB97M-V against r²SCAN+rVV10": {"on_each_member's_sign": {"agree": 18, "disagree": 0}, "on_each_pair's_order": {"agree": 138, "disagree": 2, "too_close_to_tell": 13}, "mean_difference": 0.283, "mean_absolute_difference_as_percent_of_the_mean_size": 10.1, "mean_absolute_difference_in_changes_between_members_as_percent_of_their_mean_size": 14.1}, "RPBE against r²SCAN+rVV10": {"on_each_member's_sign": {"agree": 18, "disagree": 0}, "on_each_pair's_order": {"agree": 118, "disagree": 26, "too_close_to_tell": 9}, "mean_difference": -1.96, "mean_absolute_difference_as_percent_of_the_mean_size": 69.9, "mean_absolute_difference_in_changes_between_members_as_percent_of_their_mean_size": 68.5}}}, {"quantity": "the energy of the whole removal from this site, in eV", "methods_and_checks": ["A model of a step in thermal atomic layer etching. Materials and reagents are varied systematically, so this pair needn't be a known or workable etch. Each value is the energy of its equation's right side less the left, so a large positive one is a very unfavourable step. What isn't in square brackets is a gas. Each gas is the one written molecule, though some would condense or form dimers, as those of Al and Ga do strongly. Plane-wave PAW DFT, with no zero-point terms. Learned potentials proposed the structures, r²SCAN+rVV10 converged them, and any other method is a single point on those. RPBE has no dispersion term, so can put a state that dispersion binds, as it does a large adsorbed molecule, far too high. This sort missed our check against the temperatures at which chlorosilanes and TiCl₄ begin to etch fluoride powders, which tests only an order. Over 17 cases, the energy of an atom's whole removal from one flat face in r²SCAN+rVV10 put 28 of 38 like pairs (74%) in the measured order, where the mark was 75% and chance gives 50%. Those cases rest on seven slabs, and no other ligand or sort of surface was tested. With two or more ligands on the atom, one search alone can miss a far lower form. "], "members": [{"member": "Br", "note": "[surface] + HBr → [vacancy] + MnClBr + HCl.", "r²SCAN+rVV10": 2.71, "HSE06-D3(BJ)": 2.88, "rev-vdW-DF2": 2.22, "RPBE": 0.96, "ωB97M-V": 2.97}, {"member": "CF₃COO", "note": "[surface] + CF₃COOH → [vacancy] + MnCl(CF₃COO) + HCl.", "r²SCAN+rVV10": 3.01, "HSE06-D3(BJ)": 3.24, "rev-vdW-DF2": 2.55, "RPBE": 1.4, "ωB97M-V": 3.25}, {"member": "CH₃", "note": "[surface] + CH₄ → [vacancy] + MnCl(CH₃) + HCl.", "r²SCAN+rVV10": 4.9, "HSE06-D3(BJ)": 5.05, "rev-vdW-DF2": 4.33, "RPBE": 3.07, "ωB97M-V": 5.14}, {"member": "CH₃COO", "note": "[surface] + CH₃COOH → [vacancy] + MnCl(CH₃COO) + HCl.", "r²SCAN+rVV10": 2.97, "HSE06-D3(BJ)": 3.21, "rev-vdW-DF2": 2.51, "RPBE": 1.37, "ωB97M-V": 3.21}, {"member": "C₂H₅", "note": "[surface] + C₂H₆ → [vacancy] + MnCl(C₂H₅) + HCl.", "r²SCAN+rVV10": 5.02, "HSE06-D3(BJ)": 5.18, "rev-vdW-DF2": 4.43, "RPBE": 3.19, "ωB97M-V": 5.29}, {"member": "H", "note": "[surface] + H₂ → [vacancy] + MnHCl + HCl.", "r²SCAN+rVV10": 4.56, "HSE06-D3(BJ)": 4.65, "rev-vdW-DF2": 4.03, "RPBE": 2.71, "ωB97M-V": 4.72}, {"member": "HCOO", "note": "[surface] + HCOOH → [vacancy] + MnCl(HCOO) + HCl.", "r²SCAN+rVV10": 3.02, "HSE06-D3(BJ)": 3.25, "rev-vdW-DF2": 2.56, "RPBE": 1.41, "ωB97M-V": 3.25}, {"member": "I", "note": "[surface] + HI → [vacancy] + MnClI + HCl.", "r²SCAN+rVV10": 2.7, "HSE06-D3(BJ)": 2.85, "rev-vdW-DF2": 2.22, "RPBE": 0.96, "ωB97M-V": 2.95}, {"member": "Me₂amd", "note": "[surface] + H(Me₂amd) → [vacancy] + MnCl(Me₂amd) + HCl.", "r²SCAN+rVV10": 3.19, "HSE06-D3(BJ)": 3.39, "rev-vdW-DF2": 2.67, "RPBE": 1.57, "ωB97M-V": 3.43}, {"member": "NH₂", "note": "[surface] + NH₃ → [vacancy] + MnCl(NH₂) + HCl.", "r²SCAN+rVV10": 4.14, "HSE06-D3(BJ)": 4.36, "rev-vdW-DF2": 3.52, "RPBE": 2.33, "ωB97M-V": 4.43}, {"member": "NMe₂", "note": "[surface] + HNMe₂ → [vacancy] + MnCl(NMe₂) + HCl.", "r²SCAN+rVV10": 4.12, "HSE06-D3(BJ)": 4.38, "rev-vdW-DF2": 3.44, "RPBE": 2.31, "ωB97M-V": 4.5}, {"member": "OCH₃", "note": "[surface] + CH₃OH → [vacancy] + MnCl(OCH₃) + HCl.", "r²SCAN+rVV10": 3.65, "HSE06-D3(BJ)": 3.92, "rev-vdW-DF2": 3.01, "RPBE": 1.86, "ωB97M-V": 3.99}, {"member": "OH", "note": "[surface] + H₂O → [vacancy] + MnCl(OH) + HCl.", "r²SCAN+rVV10": 3.68, "HSE06-D3(BJ)": 3.94, "rev-vdW-DF2": 3.08, "RPBE": 1.89, "ωB97M-V": 3.99}, {"member": "OiPr", "note": "[surface] + iPrOH → [vacancy] + MnCl(OiPr) + HCl.", "r²SCAN+rVV10": 3.61, "HSE06-D3(BJ)": 3.89, "rev-vdW-DF2": 2.99, "RPBE": 1.86, "ωB97M-V": 3.96}, {"member": "SCH₃", "note": "[surface] + CH₃SH → [vacancy] + MnCl(SCH₃) + HCl.", "r²SCAN+rVV10": 3.54, "HSE06-D3(BJ)": 3.73, "rev-vdW-DF2": 2.96, "RPBE": 1.73, "ωB97M-V": 3.86}, {"member": "acac", "note": "[surface] + Hacac → [vacancy] + MnCl(acac) + HCl.", "r²SCAN+rVV10": 2.65, "HSE06-D3(BJ)": 2.88, "rev-vdW-DF2": 2.21, "RPBE": 1.11, "ωB97M-V": 2.84}, {"member": "acnac", "note": "[surface] + Hacnac → [vacancy] + MnCl(acnac) + HCl.", "r²SCAN+rVV10": 2.76, "HSE06-D3(BJ)": 2.99, "rev-vdW-DF2": 2.3, "RPBE": 1.22, "ωB97M-V": 2.98}, {"member": "hfac", "note": "[surface] + Hhfac → [vacancy] + MnCl(hfac) + HCl.", "r²SCAN+rVV10": 2.63, "HSE06-D3(BJ)": 2.86, "rev-vdW-DF2": 2.2, "RPBE": 1.09, "ωB97M-V": 2.85}], "agreement": {"margin": 0.03, "all methods but RPBE": {"on_each_member's_sign": {"agree": 18, "disagree": 0}, "on_each_pair's_order": {"agree": 138, "disagree": 1, "too_close_to_tell": 14}}, "all methods": {"on_each_member's_sign": {"agree": 18, "disagree": 0}, "on_each_pair's_order": {"agree": 138, "disagree": 5, "too_close_to_tell": 10}}, "HSE06-D3(BJ) against r²SCAN+rVV10": {"on_each_member's_sign": {"agree": 18, "disagree": 0}, "on_each_pair's_order": {"agree": 142, "disagree": 0, "too_close_to_tell": 11}, "mean_difference": 0.211, "mean_absolute_difference_as_percent_of_the_mean_size": 6.0, "mean_absolute_difference_in_changes_between_members_as_percent_of_their_mean_size": 6.3}, "rev-vdW-DF2 against r²SCAN+rVV10": {"on_each_member's_sign": {"agree": 18, "disagree": 0}, "on_each_pair's_order": {"agree": 142, "disagree": 0, "too_close_to_tell": 11}, "mean_difference": -0.535, "mean_absolute_difference_as_percent_of_the_mean_size": 15.3, "mean_absolute_difference_in_changes_between_members_as_percent_of_their_mean_size": 10.2}, "ωB97M-V against r²SCAN+rVV10": {"on_each_member's_sign": {"agree": 18, "disagree": 0}, "on_each_pair's_order": {"agree": 144, "disagree": 0, "too_close_to_tell": 9}, "mean_difference": 0.264, "mean_absolute_difference_as_percent_of_the_mean_size": 7.6, "mean_absolute_difference_in_changes_between_members_as_percent_of_their_mean_size": 7.4}, "RPBE against r²SCAN+rVV10": {"on_each_member's_sign": {"agree": 18, "disagree": 0}, "on_each_pair's_order": {"agree": 141, "disagree": 4, "too_close_to_tell": 8}, "mean_difference": -1.71, "mean_absolute_difference_as_percent_of_the_mean_size": 49.0, "mean_absolute_difference_in_changes_between_members_as_percent_of_their_mean_size": 14.5}}}, {"quantity": "the energy of the whole removal from the bulk crystal, in eV", "methods_and_checks": ["A model of a step in thermal atomic layer etching. Materials and reagents are varied systematically, so this pair needn't be a known or workable etch. Each value is the energy of its equation's right side less the left, so a large positive one is a very unfavourable step. What isn't in square brackets is a gas. Each gas is the one written molecule, though some would condense or form dimers, as those of Al and Ga do strongly. Plane-wave PAW DFT, with no zero-point terms. Learned potentials proposed the structures, r²SCAN+rVV10 converged them, and any other method is a single point on those. RPBE has no dispersion term, so can put a state that dispersion binds, as it does a large adsorbed molecule, far too high. This sort missed our check against the temperatures at which chlorosilanes and TiCl₄ begin to etch fluoride powders, which tests only an order. Over 17 cases, the energy of an atom's whole removal from one flat face in r²SCAN+rVV10 put 28 of 38 like pairs (74%) in the measured order, where the mark was 75% and chance gives 50%. Those cases rest on seven slabs, and no other ligand or sort of surface was tested. With two or more ligands on the atom, one search alone can miss a far lower form. "], "members": [{"member": "Br", "note": "[Mn's share of the crystal] + HBr → MnClBr + HCl.", "r²SCAN+rVV10": 2.19, "HSE06-D3(BJ)": 2.28, "rev-vdW-DF2": 1.81, "RPBE": 0.76, "ωB97M-V": 2.35}, {"member": "CF₃COO", "note": "[Mn's share of the crystal] + CF₃COOH → MnCl(CF₃COO) + HCl.", "r²SCAN+rVV10": 2.5, "HSE06-D3(BJ)": 2.64, "rev-vdW-DF2": 2.14, "RPBE": 1.19, "ωB97M-V": 2.63}, {"member": "CH₃", "note": "[Mn's share of the crystal] + CH₄ → MnCl(CH₃) + HCl.", "r²SCAN+rVV10": 4.39, "HSE06-D3(BJ)": 4.44, "rev-vdW-DF2": 3.92, "RPBE": 2.87, "ωB97M-V": 4.52}, {"member": "CH₃COO", "note": "[Mn's share of the crystal] + CH₃COOH → MnCl(CH₃COO) + HCl.", "r²SCAN+rVV10": 2.45, "HSE06-D3(BJ)": 2.6, "rev-vdW-DF2": 2.09, "RPBE": 1.16, "ωB97M-V": 2.59}, {"member": "C₂H₅", "note": "[Mn's share of the crystal] + C₂H₆ → MnCl(C₂H₅) + HCl.", "r²SCAN+rVV10": 4.5, "HSE06-D3(BJ)": 4.58, "rev-vdW-DF2": 4.01, "RPBE": 2.98, "ωB97M-V": 4.67}, {"member": "H", "note": "[Mn's share of the crystal] + H₂ → MnHCl + HCl.", "r²SCAN+rVV10": 4.04, "HSE06-D3(BJ)": 4.05, "rev-vdW-DF2": 3.62, "RPBE": 2.51, "ωB97M-V": 4.1}, {"member": "HCOO", "note": "[Mn's share of the crystal] + HCOOH → MnCl(HCOO) + HCl.", "r²SCAN+rVV10": 2.5, "HSE06-D3(BJ)": 2.65, "rev-vdW-DF2": 2.15, "RPBE": 1.2, "ωB97M-V": 2.63}, {"member": "I", "note": "[Mn's share of the crystal] + HI → MnClI + HCl.", "r²SCAN+rVV10": 2.18, "HSE06-D3(BJ)": 2.25, "rev-vdW-DF2": 1.81, "RPBE": 0.75, "ωB97M-V": 2.33}, {"member": "Me₂amd", "note": "[Mn's share of the crystal] + H(Me₂amd) → MnCl(Me₂amd) + HCl.", "r²SCAN+rVV10": 2.67, "HSE06-D3(BJ)": 2.79, "rev-vdW-DF2": 2.26, "RPBE": 1.36, "ωB97M-V": 2.82}, {"member": "NH₂", "note": "[Mn's share of the crystal] + NH₃ → MnCl(NH₂) + HCl.", "r²SCAN+rVV10": 3.62, "HSE06-D3(BJ)": 3.76, "rev-vdW-DF2": 3.1, "RPBE": 2.12, "ωB97M-V": 3.81}, {"member": "NMe₂", "note": "[Mn's share of the crystal] + HNMe₂ → MnCl(NMe₂) + HCl.", "r²SCAN+rVV10": 3.6, "HSE06-D3(BJ)": 3.78, "rev-vdW-DF2": 3.03, "RPBE": 2.1, "ωB97M-V": 3.88}, {"member": "OCH₃", "note": "[Mn's share of the crystal] + CH₃OH → MnCl(OCH₃) + HCl.", "r²SCAN+rVV10": 3.13, "HSE06-D3(BJ)": 3.32, "rev-vdW-DF2": 2.6, "RPBE": 1.65, "ωB97M-V": 3.37}, {"member": "OH", "note": "[Mn's share of the crystal] + H₂O → MnCl(OH) + HCl.", "r²SCAN+rVV10": 3.16, "HSE06-D3(BJ)": 3.34, "rev-vdW-DF2": 2.67, "RPBE": 1.69, "ωB97M-V": 3.37}, {"member": "OiPr", "note": "[Mn's share of the crystal] + iPrOH → MnCl(OiPr) + HCl.", "r²SCAN+rVV10": 3.1, "HSE06-D3(BJ)": 3.28, "rev-vdW-DF2": 2.58, "RPBE": 1.66, "ωB97M-V": 3.35}, {"member": "SCH₃", "note": "[Mn's share of the crystal] + CH₃SH → MnCl(SCH₃) + HCl.", "r²SCAN+rVV10": 3.02, "HSE06-D3(BJ)": 3.13, "rev-vdW-DF2": 2.55, "RPBE": 1.53, "ωB97M-V": 3.24}, {"member": "acac", "note": "[Mn's share of the crystal] + Hacac → MnCl(acac) + HCl.", "r²SCAN+rVV10": 2.13, "HSE06-D3(BJ)": 2.28, "rev-vdW-DF2": 1.8, "RPBE": 0.9, "ωB97M-V": 2.23}, {"member": "acnac", "note": "[Mn's share of the crystal] + Hacnac → MnCl(acnac) + HCl.", "r²SCAN+rVV10": 2.24, "HSE06-D3(BJ)": 2.38, "rev-vdW-DF2": 1.89, "RPBE": 1.01, "ωB97M-V": 2.36}, {"member": "hfac", "note": "[Mn's share of the crystal] + Hhfac → MnCl(hfac) + HCl.", "r²SCAN+rVV10": 2.11, "HSE06-D3(BJ)": 2.26, "rev-vdW-DF2": 1.79, "RPBE": 0.89, "ωB97M-V": 2.23}], "agreement": {"margin": 0.03, "all methods but RPBE": {"on_each_member's_sign": {"agree": 18, "disagree": 0}, "on_each_pair's_order": {"agree": 139, "disagree": 1, "too_close_to_tell": 13}}, "all methods": {"on_each_member's_sign": {"agree": 18, "disagree": 0}, "on_each_pair's_order": {"agree": 138, "disagree": 5, "too_close_to_tell": 10}}, "HSE06-D3(BJ) against r²SCAN+rVV10": {"on_each_member's_sign": {"agree": 18, "disagree": 0}, "on_each_pair's_order": {"agree": 143, "disagree": 0, "too_close_to_tell": 10}, "mean_difference": 0.127, "mean_absolute_difference_as_percent_of_the_mean_size": 4.3, "mean_absolute_difference_in_changes_between_members_as_percent_of_their_mean_size": 6.2}, "rev-vdW-DF2 against r²SCAN+rVV10": {"on_each_member's_sign": {"agree": 18, "disagree": 0}, "on_each_pair's_order": {"agree": 142, "disagree": 0, "too_close_to_tell": 11}, "mean_difference": -0.428, "mean_absolute_difference_as_percent_of_the_mean_size": 14.4, "mean_absolute_difference_in_changes_between_members_as_percent_of_their_mean_size": 10.4}, "ωB97M-V against r²SCAN+rVV10": {"on_each_member's_sign": {"agree": 18, "disagree": 0}, "on_each_pair's_order": {"agree": 144, "disagree": 0, "too_close_to_tell": 9}, "mean_difference": 0.164, "mean_absolute_difference_as_percent_of_the_mean_size": 5.5, "mean_absolute_difference_in_changes_between_members_as_percent_of_their_mean_size": 7.3}, "RPBE against r²SCAN+rVV10": {"on_each_member's_sign": {"agree": 18, "disagree": 0}, "on_each_pair's_order": {"agree": 141, "disagree": 4, "too_close_to_tell": 8}, "mean_difference": -1.4, "mean_absolute_difference_as_percent_of_the_mean_size": 47.1, "mean_absolute_difference_in_changes_between_members_as_percent_of_their_mean_size": 14.4}}}]}